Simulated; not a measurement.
{"formula": "V2MoRh", "space_group": "Cmcm", "property": "optical response and colour of a metal", "method": {"name": "r²SCAN", "program": "dft", "known_error": "In our tests on 21 metals, its reflectance near 633 nm missed the measured one by 4 percentage points in the median, but by 19 to 28 in copper, TiN and AuAl₂, and in an earlier test by 38 in VN."}, "notes": ["The spectrum is that of independent particles, without local fields or spin–orbit coupling. The free electrons' damping isn't calculated, but taken as 0.1 eV. The transitions between bands are smeared by 0.1 eV, and their lifetimes, which would smooth peaks and dips, are left out.", "A reflectance is a flat surface's at normal incidence, and the colour is that of its mirror reflection in daylight. They and ε are means over polarisations. The film is free-standing and has that mean ε, and the sunlight is AM1.5G. The sphere is far smaller than the wavelength, and a value for a range is a mean over photon energy.", "These are the figures of the magnetic order that is given, and can change much with that order. The plasma energy and colour can be far off if the moments are false.", "The lowest plasmon is taken as the first energy at which ε₁ rises through zero with an ε₂ under 2, or under 5 if that zero is sharp. The strongest peak of energy loss can lie far higher. Over 8 eV ε₁ often grazes zero, so the plasmon can be many eV wide, and another zero could have counted. Its energy hasn't been tested against measurement.", "The remaining notes are on the crystal's structure and ground state.", "r²SCAN can give a metal moments that are too large, or that the real one lacks, and can choose the wrong order."], "values": {"unscreened_plasma_energy_of_free_electrons_eV": 4.24, "least_unscreened_plasma_energy_over_polarisations_eV": 4.1, "polarisation_of_plasmon_and_onset": "none, as they are those of the mean ε", "lowest_plasmon_eV": 10.93, "interband_onset_eV": null, "reflectance_percent": {"450 nm": 61, "550 nm": 65, "633 nm": 66, "650 nm": 66}, "permittivity_at_633_nm": {"ε1": -2.4, "ε2": 44}, "interband_ε2": {"0.5 eV": 84, "0.75 eV": 65, "1 eV": 55, "1.25 eV": 50, "1.5 eV": 50, "2 eV": 43, "3 eV": 27, "5 eV": 12}, "plasmonic_quality_−ε1/ε2_at_633_nm": 0.06, "colour_CIELAB": {"L*": 84, "a*": 1, "b*": 3, "C*": 3}, "sunlight_absorbed_by_an_opaque_piece_percent": 34, "daylight_through_a_10_nm_film_percent": 11, "width_of_hyperbolic_range_eV": 0.0, "absorption_of_a_small_sphere_in_water_um2_per_um3": {"400 to 700 nm": 8.2, "700 to 1350 nm": 2.7}, "mean_interband_ε2_from_800_to_2500_nm": 58}, "structure": {"cell": {"a": 6.105, "b": 8.588, "c": 4.241}, "sites": [["V", "8g", 0.2418, 0.1236, 0.25], ["Mo", "4c", 0, 0.8698, 0.25], ["Rh", "4c", 0, 0.3843, 0.25]], "relaxed_in": "r²SCAN", "starting_structure": "a calculated one from the Open Quantum Materials Database"}, "ground_state": {"method": "r²SCAN", "program": "dft", "energy_above_hull_meV_per_atom": 30, "magnetic_order": "ferrimagnetic"}, "notes_on_the_results": {"notes": ["The free electrons' plasma energy is 4.24 eV (4.1 along a, 4.4 along b and 4.2 along c). The mean ε₁ first rises through zero at 0.78 eV, but with an ε₂ of 67 that is too damped to count as a plasmon. The lowest zero that is sharp, or has little loss, is the plasmon at 10.93 eV.", "The mean ε₂ of the transitions between bands is already over 1 at 0.3 eV, the lowest energy that is looked at, so no onset is given. A clear window, in which it stays under 1 just above the plasmon, is looked for only where the plasmon lies under 5 eV.", "The absorption of a small sphere of it in water has no strong, clear peak between 0.5 and 5 eV, but rises to 38 μm² per μm³ by 5 eV. The sphere's plasmon needs ε₁ near −3.5 and a small ε₂.", "From 1.67 eV to 1.92 eV, ε₁ is negative for one polarisation and positive for another, and that is the widest of several such stretches. But to count as hyperbolic it has to be larger in size than ε₂ in both, and no such range is 0.05 eV wide. Within that stretch it comes nearest at 1.83 eV, where ε is 2.2 + 45i along a, −2.4 + 44i along b and 2.7 + 49i along c."]}, "run_times": {"this_property": ["r²SCAN single point with independent-particle optics (8 atoms, 768 k-points, 384-point k-mesh for the optics, 137 bands, k·p interpolation between the k-points, spin-polarised): 70 s on 16 vCPUs (AMD EPYC)."]}}